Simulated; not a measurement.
{"formula": "EuBi2S4", "space_group": "Pnma", "property": "magnetic ordering temperature, exchange couplings and magnons", "method": {"name": "r²SCAN+U (U = 5.4 eV on Eu) linear response, with a classical Monte Carlo", "program": "The DFT code and UppASD 6.0.2", "known_error": "It gave 0.5 to 2.9 times the measured one, and came within a quarter for none."}, "notes": ["These values belong to the calculated collinear order, which may well not be the real one, and another order would have others.", "The spins are turned slightly, with all the electrons free to relax, and the energy is mapped on E = −Σ J e·e over pairs of unit vectors, so a positive J favours parallel spins.", "The model leaves out anisotropy, which can hold a collinear order against a small gain.", "The Curie–Weiss temperature is much rougher than an ordering temperature, and can have the wrong sign where couplings compete.", "A coupling's neighbours are the number of such pairs that an atom of its first site has, on average.", "With the same couplings, quantum spins S would have mean-field and Curie–Weiss temperatures (S + 1)/S times as large as these classical ones.", "The model leaves out the spins' dipolar energy, which matters where they order at a few kelvin.", "With a U the couplings and magnons may still be too strong. Classical spins order too low, which can hide that in the temperature.", "The values leave out spin–orbit coupling.", "The remaining notes are on the crystal's structure and ground state.", "r²SCAN can make the volume of a compound of divalent Eu 5% too small.", "r²SCAN puts europium's filled 4f states too high, so the real gap may be much wider than r²SCAN's.", "r²SCAN can choose the wrong magnetic order, or give one to a crystal that really has none."], "caution": "Some of these results are doubtful; see the notes after them.", "values": {"curie_temperature_K": null, "mean_field_temperature_K": null, "curie_weiss_temperature_K": 5.2, "model_keeps_the_order": false, "magnon_bandwidth_meV": null, "mean_spins_with_what_they_induce_μB": {"Eu": 7.0}, "chief_couplings": [{"pair": "Eu–Eu", "distance_Å": 4.08, "neighbours": 2, "J_meV": 0.7}, {"pair": "Eu–Eu", "distance_Å": 6.47, "neighbours": 2, "J_meV": -0.07}, {"pair": "Eu–Eu", "distance_Å": 7.3, "neighbours": 2, "J_meV": 0.03}]}, "structure": {"cell": {"a": 11.653, "b": 4.082, "c": 14.579}, "sites": [["Eu", "4c", 0.2319, 0.25, 0.1533], ["Bi", "4c", 0.3878, 0.25, 0.405], ["Bi", "4c", 0.4356, 0.25, 0.8916], ["S", "4c", 0.1755, 0.25, 0.514], ["S", "4c", 0.2409, 0.25, 0.8005], ["S", "4c", 0.4448, 0.25, 0.59], ["S", "4c", 0.4847, 0.25, 0.2118]], "relaxed_in": "r²SCAN", "starting_structure": "a calculated one from the Materials Project"}, "ground_state": {"method": "r²SCAN", "program": "dft", "energy_above_hull_meV_per_atom": 20, "magnetic_order": "ferromagnetic", "kind_of_order_is_decided_in_this_method": false}, "notes_on_the_results": {"notes": ["Europium's couplings are weak, so they can be sensitive to the PAW data, to the U, and to the orbitals on which that acts, which here are orthogonalised pseudo-atomic ones.", "In this calculation it is an insulator.", "All of one atom's couplings add up to: Eu +1.34 meV. The model fades them out between 7 and 14 Å, and each sum is of the faded ones, though the chief couplings are given whole.", "Cooled in UppASD, the model ends in a spiral or canted state, 0.10 meV per spin below this order. That gain is 12.5% of the cooled state's energy. In that state the Eu–Eu pairs at 6.47 Å that are parallel in this order have a mean cosine of −0.97, and the Eu–Eu pairs at 7.65 Å that are parallel in this order have a mean cosine of −0.97.", "In a classical Monte Carlo (UppASD) the cooled state orders at 1.5 K, against 5.9 K in mean field. Since that state isn't the collinear order that was calculated, neither of its temperatures is given as a value. Couplings from small turns may not hold so far from the calculated order, so they suggest only that turning some spins would lower it. In one direction its order has next to no stiffness, since its layers or chains are hardly coupled or since couplings cancel, and a lone layer or chain of such spins never quite orders. So the Monte Carlo's figure is only an estimate: the temperature at which the order spreads across the finite sample that was simulated, or across one of its layers. Whether and where the real crystal orders would depend on its anisotropy and on quantum fluctuations, which are left out.", "The response is on a k-mesh of 32 points, with a smearing of 0.05 eV.", "The remaining notes are on the crystal's structure and ground state.", "Learned potentials relaxed some other structures of this formula and put them higher, and DFT didn't calculate them, so one may still be lower.", "The magnetic order is undecided, since the lowest states are too close to rank with confidence."]}, "run_times": {"this_property": ["r²SCAN+U single point (28 atoms, 24 k-points, spin-polarised, light settings): 18 s on 16 vCPUs (AMD EPYC).", "r²SCAN+U single point with exchange couplings (28 atoms, 32 k-points, spin-polarised): 5.1 min on 16 vCPUs (Intel Xeon).", "UppASD, classical Heisenberg Monte Carlo temperature scan with the model's ground state (4 spins and 136 couplings per cell, supercells of some thousands of spins): 5.9 min on 2 vCPUs (AMD EPYC).", "Together these used 98 vCPU-minutes."]}}